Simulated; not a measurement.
{"formula": "ZrP2S6", "space_group": "P4_2/m", "property": "point defect", "of": {"defect": "P vacancy"}, "method": {"name": "HSE06 supercell at one k-point, with the atoms held where r²SCAN left them after a search in PBEsol, and corrected for its size", "program": "VASP 6.6.1, with our DFT code for the band gap and the permittivities, and pydefect 0.10.1 for the correction", "known_error": "This sort of defect wasn't checked systematically, but donors' levels deeper than 0.1 eV were 0.3 eV from measured ones on average, and anion vacancies' 0.5 eV."}, "notes": ["Charges from +3 to −1 were calculated, in a supercell of 54 atoms whose images lie 9.6 Å apart. There, at one mean-value k-point, away from Γ, VASP relaxed 16 defect structures with PBEsol, and then, with r²SCAN, the best at each charge that the defect held. A relaxation stops, often at its first step in the second functional, once it is predicted to gain under 4 meV more in the first or 8 meV in the second, and that gain is counted. One that runs out of steps may have up to 50 meV left. The size correction (after Kumagai and Oba) uses a static permittivity of 7.3 to 11.9 by axis.", "The remaining notes are on the crystal's structure and ground state.", "The gap in r²SCAN is typically 20 to 30% too narrow, by our tests."], "caution": "Some of these results are doubtful; see the notes after them.", "structure": {"cell": {"a": 6.8, "c": 9.548}, "sites": [["Zr", "2e", 0, 0, 0.25], ["P", "4j", 0.0554, 0.3431, 0], ["S", "4j", 0.1807, 0.8405, 0], ["S", "8k", 0.207, 0.3066, 0.1791]], "relaxed_in": "r²SCAN", "starting_structure": "a calculated one from the Materials Project"}, "values": {"host_band_gap_eV": 2.5, "stable_charges": null, "transition_levels": [{"charges": "+1/-1", "above_valence_band_eV": null, "below_conduction_band_eV": null}]}, "ground_state": {"method": "r²SCAN", "program": "our DFT code", "energy_above_hull_meV_per_atom": 0, "magnetic_order": "none"}, "notes_on_the_results": {"notes": ["VASP then ran HSE06 on four of the defect's structures and on the perfect cell, with the atoms held. Those are the states that were stable in r²SCAN or might become so, and the hybrid hasn't tested any other charge. The valence-band top is the perfect cell's highest level, moved by r²SCAN's step from its k-point to the true top, and the gap of 2.5 eV is HSE06's by our DFT code.", "As the Fermi level rises through the gap, the defect's charge seems to go from +1 to −1. (+1/−1) isn't settled: at a charge of 0, the search for a trapped electron found only one that has at most a quarter of its orbital on any one atom, and whose depth this method can't give. Such a carrier can still be a small polaron that one atom shares with its neighbours. By r²SCAN or r²SCAN+rVV10, with the self-interaction taken out, most that we examined had over two thirds of their orbital on seven atoms. Whatever that state's energy, the charges +1 and −1 cross 1.63 eV above the valence-band top and 0.88 eV below the conduction-band bottom, so the donor level is at least that deep. The charge of −1 may not be stable at all, since the state at a charge of 0 may lie lower.", "Counting from the valence-band top, the study from r²SCAN's energies, in the same gap, has (+1/−1) unsettled at 1.62 eV. Not all of that study's levels are settled.", "At a charge of +1, one S atom nearby moves 1.7 Å, into the empty site, and then has 2 S at 2.03 Å and 1 P at 2.29 Å. At a charge of −1, its 3 nearest S (at first 2.02 Å away) move about 0.3 Å inwards, and its nearest P (at first 2.26 Å away) moves about 0.15 Å inwards.", "At a charge of +1 it has in effect become S on P's site beside a vacancy of S. No barrier to that change was calculated, so a plain vacancy may persist, with other levels. Only the nearest neighbours are listed, so longer bonds may be left out.", "HSE06 often makes so wide a gap too narrow, by a few tenths of an eV or, in the widest, by over 2 eV, so levels may lie further from one edge or both than is given, and one just inside the true gap may be missed.", "Another form of this crystal is 1 meV per atom lower, so this one may be unstable to a distortion that this supercell can't hold."]}, "run_times": {"this_property": ["Our DFT code, r²SCAN single point (18 atoms, 36 k-points): 9 s on 4 vCPUs (AMD EPYC).", "Our DFT code, HSE06 single point with band energies (18 atoms, 32 k-points, bands at 2 k-points): 99 s on 16 vCPUs (AMD EPYC).", "Our DFT code, r²SCAN single point with band energies (18 atoms, 54 k-points, bands at 4 k-points): 12 s on 4 vCPUs (AMD EPYC).", "Our DFT code, r²SCAN DFPT Γ-point phonons, permittivity and Born charges with their ground state (18 atoms, 36 k-points, further k-points of its own for the field's response): 63 s on 16 vCPUs (AMD EPYC).", "pydefect, finite-size charge corrections, 36 runs: 1 to 3 s each on 4 vCPUs, summing to 87 s.", "Its runs, timed or not, include those on the perfect crystal, and the semilocal search for the defect's structures."]}}